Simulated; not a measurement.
{"fragment": "I", "formula": "I", "face": "MnP-type RhSi(011)", "about": "Part of a network of reactions for the thermal atomic layer deposition of RhSi on itself. The slab was cut from the crystal at rev-vdW-DF2's lattice (a = 5.570, b = 3.107, c = 6.393 Å), and is 7.0 Å thick, with its lowest 50% of atoms held and Si outermost. In rev-vdW-DF2 it had the lowest surface energy of 38 endings of 9 low-index faces that aren't polar, each in its smallest cell, at chemical potentials midway between those of the film's equilibria with its two neighbouring solids. In rev-vdW-DF2's tests of this slab with Cl, CO and an adatom, a finer k-mesh than the energies' moved an energy of adsorption by up to 0.02 eV (1.2%), and more held layers by 0.05 eV (3.8%), where the percentages are of those energies' mean size. The film is taken to be this form of the crystal, though it may grow in another, or be amorphous.", "method": "Plane-wave PAW DFT. rev-vdW-DF2 made the structures and vibrations, from starts that learned potentials proposed, and r²SCAN+rVV10, optB88-vdW and RPBE are single points on those structures. optB88-vdW is close kin to rev-vdW-DF2, so their agreement shows little, and RPBE has no dispersion, so it binds large fragments too weakly. A star marks what is adsorbed. Each fragment is alone in its cell on a clean face, where a film that grows is crowded and rough. Energies are electronic, with no zero-point energy unless they say so. The slab is Rh48Si48, with its lowest 48 atoms held, in a cell of 1.58 nm² by 22.5 Å, with a dipole correction. Its k-mesh is 2×2 shifted for structures and 2×2 shifted for energies, which are extrapolated from a Gaussian smearing of 0.2 eV. Each energy had a search for lower electronic states. rev-vdW-DF2's also tested for a magnet, and the other methods have spin only where it found one. Free molecules and solids were relaxed in rev-vdW-DF2 too, in cells and meshes of their own, and each method has one cutoff for them and the slab. Atoms count as bonded within 1.22 times the sum of their covalent radii plus 0.1 Å, and hollows of different stacking aren't told apart. Wavenumbers are with the slab held still, so by the reduced mass the stretch of a bond to one of its atoms is too low, by up to about half where that atom is much the lighter.", "search": "The learned potential PET-MAD relaxed 32 starts, which were made by docking it at random sites. Another learned potential relaxed 48 more starts. DFT relaxed 5 of the proposed structures.", "known_errors": ["Against 9 binding energies of H, O and small molecules on Ru, Rh and Ir, derived from measurements, the mean absolute error was 0.33 eV (29% of the mean size) in rev-vdW-DF2, 0.49 (43%) in r²SCAN+rVV10, 0.33 (29%) in optB88-vdW and 0.29 (25%) in RPBE. In rev-vdW-DF2, all of them were too strong. RPBE's error is mostly that of NH₃ and two alkanes, which it binds too weakly or not at all. In rev-vdW-DF2, 7 differences between them of over 0.2 eV (0.61 on average) were 25% off, and 100% had the right sign. So rev-vdW-DF2 missed our pass mark (0.2 eV and 25%, with differences under 50% off and 85% right in sign). Trends between faces are barely tested. No measured case had a halogen, a precursor or a large ligand, or was on Mo or a compound.", "A random 75 early fragments were searched again, about three times as hard and from another seed. In rev-vdW-DF2 that found a state over 0.1 eV lower (3% of a mean formation energy) in 6 of them, by at most 0.8 eV. The larger ones among them had had about 50 to 65 starts on PET-MAD, where later ones have 112."], "adsorption_energy_eV": {"reaction": "I(g) → I*", "unpaired_electrons_in_the_gas": 1, "rev-vdW-DF2": -2.57, "r²SCAN+rVV10": -2.59, "optB88-vdW": -2.54, "RPBE": -1.91, "range": "0.68 eV, 28% of their mean size (0.05 eV without RPBE)", "signs": "agree"}, "formation_energy_eV": {"reaction": "HI(g) → I* + 0.5 H2(g)", "rev-vdW-DF2": -1.44, "r²SCAN+rVV10": -1.5, "optB88-vdW": -1.47, "RPBE": -0.88, "range": "0.62 eV, 47% of their mean size (0.06 eV without RPBE)", "signs": "agree"}, "desorption": {"about": "Whole, by detailed balance with an ideal gas, assuming that every collision sticks with no barrier, on 15 sites a nm². It may react sooner. The adsorbate's atoms vibrate harmonically on a rigid slab, with imaginary modes and those under 50 cm⁻¹ raised to that, which understates the entropy of what is loosely bound.", "°C": [200, 300, 400], "rev-vdW-DF2_zero_point_change_on_adsorbing_eV": 0.01, "free_energy_of_adsorption_at_10_Pa_eV": {"rev-vdW-DF2": [-1.58, -1.38, -1.17], "r²SCAN+rVV10": [-1.61, -1.4, -1.2], "optB88-vdW": [-1.56, -1.35, -1.15], "RPBE": [-0.92, -0.72, -0.51]}, "log10_rate_constant_per_s": {"rev-vdW-DF2": [-13.0, -8.3, -5.0], "r²SCAN+rVV10": [-13.3, -8.5, -5.2], "optB88-vdW": [-12.7, -8.1, -4.8], "RPBE": [-6.0, -2.5, -0.1], "range": [7.3, 6.0, 5.1], "range_without_RPBE": [0.6, 0.4, 0.4]}}, "in_rev-vdW-DF2": {"bonded": "I to 2 Rh and 1 Si", "bonds_to_the_slab_Å": {"I1–Rh(s)": [2.81, 2.82], "I1–Si(s)": [3.03]}, "bader_charge_e": -0.2, "work_function_eV": {"clean": 4.84, "with_it": 4.83}, "d_band_centre_of_the_bonded_atoms_when_clean_eV": -2.06, "largest_move_of_a_slab_atom_Å": 0.09, "wavenumbers_cm-1": "43 61 106", "poses_and_their_eV_above_it_on_the_structures_mesh": [["I to 2 Rh and 1 Si", 0.0], ["I to 1 Si", 0.01]], "structure_Å": "I1 0.00 0.00 1.77; Rh(s) -0.52 1.10 -0.76; Rh(s) 1.50 -0.87 -0.46; Si(s) -2.49 -0.10 0.04"}, "run_times": ["a search for a fragment's poses with the learned potential PET-MAD (97 atoms): 82 s on 16 vCPUs (Intel Xeon).", "relaxations with a learned potential, and not DFT (97 atoms): 4 s on one shared H100.", "rev-vdW-DF2 relaxation of a slab, 6 runs (96 to 97 atoms): 34 to 338 s each on 16 vCPUs (AMD EPYC, Intel Xeon).", "rev-vdW-DF2 single point on a slab, with a search for lower electronic states, 4 runs (96 to 97 atoms): 20 to 453 s each on 16 vCPUs (AMD EPYC).", "r²SCAN+rVV10 single point on a slab, with a search for lower electronic states, 2 runs (96 to 97 atoms): 98 to 171 s each on 16 vCPUs (AMD EPYC).", "optB88-vdW single point on a slab, with a search for lower electronic states, 2 runs (96 to 97 atoms): 34 to 44 s each on 16 vCPUs (AMD EPYC).", "RPBE single point on a slab, with a search for lower electronic states, 2 runs (96 to 97 atoms): 19 to 29 s each on 16 vCPUs (AMD EPYC, Intel Xeon).", "rev-vdW-DF2 force constants of an adsorbate by finite differences in the DFT code (97 atoms): 108 s on 16 vCPUs (AMD EPYC)."]}